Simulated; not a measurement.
{"defect": "one of the stack's own As–As bonds", "passivant": "O", "place": "1.0 Å into the GaAs from interface 1, the upper As-terminated (001) face of GaAs under Al₂O₃", "stack": "Al₂O₃ on As-terminated GaAs(001)", "series": ["the passivants of one bond (at As97–As100, one of the stack's own As–As bonds) in a stack of Al₂O₃ on As-terminated GaAs(001), by the passivant"], "model": "The clean cell has 242 atoms and is 11.3 × 11.3 Å in the plane. It repeats 19 Å of GaAs and 12 Å of amorphous Al₂O₃, with no vacuum. The cell is a periodic stack of 19 Å of GaAs(001), at its own r²SCAN lattice in the plane, and 12 Å of amorphous Al₂O₃, of about 3.1 g/cm³. The channel's two faces have 12 As–Al and 4 As–H bonds, and 4 As–As between their own atoms. The film has just enough oxygen to close every shell. The learned potentials NEP89 and PET-MAD melted the film and cooled it over about 110 ps, with restraints that kept the faces' chosen bonds, the layers and a small dipole, and kept it from crystallising. It was chosen from several such quenches for a clean gap and a weak field in the channel, in r²SCAN. r²SCAN made and undid 24 defects in it, to let it settle, and relaxed its atoms and its period. A real interface has many local structures, and this is only one model. Its faces' As was allowed to bond to the film's metal but not to O, which sets a large dipole. Eight As atoms there are threefold. In HSE06 the film's bands, and probably its defects' levels with them, lie 1.0 eV lower against the channel than on a cation-terminated (001) face, and the barrier for electrons is 0.4 eV in place of 1.4. Measured barriers are nearer the latter.", "method": "Plane-wave PAW DFT in our DFT code, with waves that fade out about a cutoff of 510 eV and end at 561, the one k-point (¼, ¼, ¼) and 0.01 eV of Gaussian smearing. The meta-GGA r²SCAN and the screened hybrid HSE06 each relaxed all the atoms, at a fixed lattice. The learned potential PET-MAD, which knows no charge, relaxed 44 starts of the bare defect and 118 with the passivant, and proposed their forms. Rough neutral single points, and then the relaxed states' orbitals, suggested which charges could be stable with the Fermi level between about -1.6 and 1.5 eV on HSE06's scale below. No charge past ±4 was tried, nor past ±2 in a cell that differs from the clean one only by an O atom or an added H. r²SCAN relaxed the likeliest forms, and any that were built by rule, with the charge 0, −1 or −2 when bare and +2, +1, 0, −1 or −2 with the passivant. In each charge that the bare defect or the passivated one held, it also relaxed any new form among the lowest two that another learned potential found from those forms and 32 or more distortions. For the bare and the passivated defect that search had two rounds, whose starts and forms are counted together, repeats included. The second had more and other distortions, and handed up to twice as many forms to r²SCAN. In the end, in the model of the images, one Gaussian and its dipole were replaced, unless that gave a lower energy, by three Gaussian charges of either sign, at the defect's centre and 4 Å above and below it, which add up to its own and are fitted to the far atoms' potential. The forms were then ranked again. HSE06 relaxed the lowest of them, and further starts. Each charge's lowest state was then solved again with a free spin and a search for lower electronic states. A charge counts only if it stays at the defect, and its periodic images are removed by this study's own solution of Komsa and Pasquarello's model for layered dielectrics. The single points are only of the charges that HSE06 holds. So small a cell can't show a shallow level. A layer's band edges are calculated apart, in the same functional on a k-mesh, and lined up by the potential at its inner atoms. They are the bulk material's, and lack a thin layer's confinement, though a monolayer's are those of the lone sheet. A crystal's have r²SCAN's shift from spin–orbit coupling, which nothing else has, and a glass's lie in the tails of its bands. No energy has vibrations or temperature.", "known_errors": "Against 10 measured activation energies of H₂'s reaction with dangling bonds and of the H's loss, with zero-point terms, HSE06 was 0.35 eV off on average (16% of their size). That missed our marks, but beat predicting no change between like cases. The others' mean misses were: HISS 0.36 eV (17%), r²SCAN 0.39 eV (18%). At the Si and Ge of a channel, its barriers counted from H₂ in the gas were on average 0.33 eV too low (21%), and its energies to free an H atom 0.48 eV too high (18%). Some of the measured barriers count from H₂ dissolved in the oxide, which could move that first error by 0.1 eV (6%) either way. Those are all in Si, SiGe, SiC or SiO₂, and no other material's, passivant's or step's energy was checked. r²SCAN's anharmonic X–H stretches were on average 2.6% from 12 measured ones, some of them on free surfaces. That failed our check, as it did no better between like cases than predicting no change. Against 10 measured levels of dangling bonds at Si and SiC under SiO₂, HSE06 was 0.58 eV off on average (28% of the gap). That failed our check, as it did no better between like cases than predicting no change. On Si its +1/0 levels were on average 0.31 eV too low (28%), and its 0/−1 levels 0.13 eV too high (12%). On SiC those of a C adatom over a second-layer C, which may not be the measured centre, were 2.01 eV too high (62%). Against 46 measured levels of main-group defects in bulk crystals, placed in the middle of such stacks' channels, HSE06 gave a value for 43, and was 0.13 eV off on average (7% of the gap). That missed our marks, but beat predicting no change between like cases. Against 24 measured levels of transition metals placed likewise, HSE06 was 0.18 eV off on average (13% of the gap). That passed our check. Against 9 measured levels in insulators, which are less surely assigned, HSE06 gave a value for 7, and was 0.54 eV off on average (8% of the insulator's calculated gap), mostly too low. That missed our marks, but beat predicting no change between like cases. Against 36 measured valence offsets at insulators, HSE06 was 0.73 eV off on average (36% of their size), mostly too low. That missed our marks, but beat predicting no change between like cases. HSE06's isotropic hyperfine couplings were a median of 22% from 9 measured ones. That missed our marks, but beat predicting no change between like cases. This stack's HSE06 barrier for holes from GaAs into amorphous Al₂O₃, as a mean over its interfaces, is 1.01 eV (36%) over the median of 3 laboratories' measurements, which span 0.7 eV. This stack's HSE06 barrier for electrons from the valence edge of GaAs into amorphous Al₂O₃, as a mean over its interfaces, is 1.87 eV (54%) under the median of 2 laboratories' measurements. A 4×4 k-mesh moved r²SCAN's formation energies of seven defects by up to 0.03 eV (about 1%) in a stack on Si that is 12 Å wide, and a Si vacancy's by 0.18 eV (about 5%) in one of 11 Å. The search for forms had one round unless the method says two, and it can miss a lower one, above all in a glass. After one round, a harder search put some charge over 0.1 eV lower in r²SCAN in 18 of 70 random defects, by 0.55 eV on average (19% of those formation energies) and up to 1.3. After two, a third round did so in 8 of 50 others, by 0.47 eV on average (23% of those formation energies) and up to 1.0. A state with fewer than two unpaired electrons had our DFT code's light search for lower electronic states, and its standard one lowered none of 180 such states. In 139 defects, VASP's r²SCAN levels on the same structures differed by 0.02 eV on average (0.8% of the first layer's HSE06 gap). In 73 cases drawn at random, a wider search from another seed found a passivated form over 0.1 eV lower in r²SCAN for 21, by up to 3.44 eV (74% of its binding energy). In 69 cases, VASP's r²SCAN binding energy on the same structures differed by 0.03 eV on average (0.5%).", "notes": ["In HSE06's charge +2 the passivant has left the defect's own atoms, and bonds to Ga93 and Al242.", "In HSE06's charge 0 the passivant has left the defect's own atoms, and bonds to Ga93 and Al242.", "In HSE06's charge −1 the passivant has left the defect's own atoms, and bonds to Ga93 and Al242.", "In HSE06's charge −2 the passivant has left the defect's own atoms, and bonds to Ga92, Ga93 and Al242.", "In HSE06's charge +2, +1, 0 and −1 the named bond is still whole, and another has broken.", "At a level outside the gap of GaAs, one of the two charges would in time give its carrier to those bands. It stays at the defect here, since this thin cell's gap is wider or its own atoms hold it.", "Bare: Its neutral state is taken as the clean stack, though the search found that the stack can rearrange there, to lie up to 0.12 eV lower.", "With the passivant: In HSE06 these atoms have left their sites in the clean stack, by up to 3.3 Å: in charge +2, Ga89 and As100; in charge 0 and −1, As100; in charge −2, Ga92 and As100. The energies and levels of such a charge include that rearrangement.", "With the passivant: In charge −1 and −2 the atoms ended in different forms in HSE06 and r²SCAN, so part of their difference is one of structure."], "conventions": "Edges, levels and orbitals count from each functional's own valence edge of GaAs, where that layer comes nearest to the bare defect. A built-in field makes that edge vary with depth, which moves any energy that changes the charge. A binding energy is what it takes to remove the passivant, and a reaction energy is negative where passivation gives energy off. An energy at an edge or at mid-gap has the Fermi level there in GaAs, and each defect in its lowest held charge. Atoms keep their numbers in the clean stack, added ones follow those, and z runs across the layers. Each near atom is at its periodic image nearest the defect, so a bond may cross the cell's edge. An IAO charge is an atom's charge in our DFT code's intrinsic atomic orbitals.", "band_edges_eV": {"HSE06": {"GaAs": {"valence": 0.0, "conduction": 1.25}, "amorphous Al₂O₃": {"valence": -3.98, "conduction": 1.46}}, "HISS": {"GaAs": {"valence": 0.0, "conduction": 1.62}, "amorphous Al₂O₃": {"valence": -4.57, "conduction": 1.93}}, "TASK": {"GaAs": {"valence": 0.0, "conduction": 1.56}, "amorphous Al₂O₃": {"valence": -3.7, "conduction": 2.42}}, "r²SCAN": {"GaAs": {"valence": 0.0, "conduction": 0.85}, "amorphous Al₂O₃": {"valence": -3.34, "conduction": 1.03}}, "G₀W₀ from HSE06, in the bulk crystal, on HSE06's scale, with no like correction to the defect's levels": {"known_error": "G₀W₀'s edges aren't shown to be better than the hybrids'. It has no vertex terms or vibrations, its gap of Si is 1.41 eV, or 26% over the 1.12 measured at room temperature, and a start from r²SCAN made seven crystals' gaps 6 to 15% narrower.", "GaAs": {"valence": -0.58, "conduction": 0.91}}}, "binding_energy_eV": {"against a free O atom": {"with both in charge 0": {"HSE06": 4.84, "HISS": 4.76, "r²SCAN": 5.15}, "with both in charge −1": {"HSE06": 5.17, "HISS": 5.12, "r²SCAN": 5.5}, "at the valence edge": {"HSE06": 4.84, "HISS": 4.76, "r²SCAN": 5.15}, "at mid-gap": {"HSE06": 4.84, "HISS": 4.76, "r²SCAN": 5.15}, "at the conduction edge": {"HSE06": 5.84, "HISS": 6.18, "r²SCAN": 5.86}}}, "reaction_energy_at_mid-gap_eV": {"exchanging atoms with O₂ molecules": {"HSE06": -2.12, "HISS": -2.23, "r²SCAN": -2.33}, "from H₂O, giving off H₂": {"HSE06": 0.5, "HISS": 0.53, "r²SCAN": 0.16}}, "effect on the gap of GaAs": {"bare, it is neutral across the gap; with the passivant, it has a deep level in the gap": ["HSE06", "HISS", "r²SCAN"], "bare, it has a deep level in the gap, with a charge that has rebonded; with the passivant, it has a deep level in the gap": ["TASK"]}, "lowest_held_charges_as_the_Fermi_level_rises_through_that_gap": {"bare": {"HSE06": ["0"], "HISS": ["0"], "TASK": ["0", "−1"], "r²SCAN": ["0"]}, "passivated": {"HSE06": ["0", "−2"], "HISS": ["0", "−2"], "TASK": ["0", "−2"], "r²SCAN": ["0", "−2"]}}, "charge_transition_levels_eV": {"bare": {"0/−1": {"HSE06": 1.54, "HISS": 1.7, "TASK": 1.32, "r²SCAN": 1.23}}, "passivated": {"+2/+1, which are never the lowest together in HSE06": {"HSE06": 0.42, "HISS": 0.47, "TASK": 0.58, "r²SCAN": 0.17}, "+2/0": {"HSE06": -0.18, "HISS": -0.07, "TASK": -0.32, "r²SCAN": -0.39}, "+1/0, which are never the lowest together in HSE06": {"HSE06": -0.79, "HISS": -0.62, "TASK": -1.21, "r²SCAN": -0.95}, "0/−1, which are never the lowest together in HSE06": {"HSE06": 1.21, "HISS": 1.34, "TASK": 1.09, "r²SCAN": 0.89}, "0/−2": {"HSE06": 0.75, "HISS": 0.91, "TASK": 0.5, "r²SCAN": 0.5}, "−1/−2, which are never the lowest together in HSE06": {"HSE06": 0.28, "HISS": 0.48, "TASK": -0.09, "r²SCAN": 0.11}}}, "agreement_of_the_functionals": {"spread_of_the_binding_energy_at_mid-gap": "0.39 eV, or 8% of HSE06's binding energy", "all_give_the_reaction_with_the_elements_one_sign": true}, "passivated_in_HSE06": [{"charge": "+2", "net_spin_moment_mu_B": 0, "atoms": [{"atom": "O243", "bonds_angstrom": {"Al242": 1.703, "Ga93": 1.83}, "bond_angles_degrees": [137.8], "iao_charge": -0.89}, {"atom": "As97", "bonds_angstrom": {"Ga89": 2.366, "As100": 2.455, "Ga90": 2.578}, "bond_angles_degrees": [82.5, 98.3, 121.8], "iao_charge": -0.06, "iao_charge_in_the_clean_stack": -0.1}, {"atom": "As100", "bonds_angstrom": {"As83": 2.449, "As97": 2.455, "As104": 2.465}, "bond_angles_degrees": [93.1, 103.1, 111.3], "iao_charge": 0.14, "iao_charge_in_the_clean_stack": -0.12}, {"atom": "As83", "bonds_angstrom": {"Ga92": 2.379, "As100": 2.449, "Ga74": 2.531, "Ga75": 2.533}, "bond_angles_degrees": [79.8, 96.3, 112.0, 113.6, 120.9, 122.6], "iao_charge": 0.0, "iao_charge_in_the_clean_stack": -0.08}, {"atom": "Ga89", "bonds_angstrom": {"As97": 2.366, "As86": 2.402, "As104": 2.536, "As102": 2.616}, "bond_angles_degrees": [93.5, 95.1, 96.6, 105.8, 134.7, 138.6], "iao_charge": 0.16, "iao_charge_in_the_clean_stack": 0.07}, {"atom": "Ga92", "bonds_angstrom": {"As84": 2.314, "As83": 2.379, "As99": 2.454}, "bond_angles_degrees": [102.8, 125.2, 126.3], "iao_charge": 0.23, "iao_charge_in_the_clean_stack": 0.06}, {"atom": "Ga93", "bonds_angstrom": {"O243": 1.83, "As101": 2.439, "As82": 2.488, "As87": 2.546}, "bond_angles_degrees": [101.8, 105.4, 107.4, 109.2, 113.1, 119.7], "iao_charge": 0.44, "iao_charge_in_the_clean_stack": 0.08}, {"atom": "Al242", "bonds_angstrom": {"O243": 1.703, "O189": 1.836, "O155": 1.843, "O188": 1.884}, "bond_angles_degrees": [103.8, 104.5, 108.9, 110.6, 112.2, 115.9], "iao_charge": 1.32, "iao_charge_in_the_clean_stack": 1.1}], "distances_across_the_defect_angstrom": {"As97–As100": 2.46}, "new_bonds_angstrom": {"As83–As100": 2.45, "Ga89–As102": 2.62, "Ga93–O243": 1.83, "As100–As104": 2.46, "Al242–O243": 1.7}, "broken_bonds_angstrom": {"As83–Ga89": 4.22, "Ga92–As100": 3.1, "Ga93–As100": 4.64, "As100–Al242": 4.06}, "largest_move_of_a_host_atom_angstrom": {"within 5 Å": 2.66, "beyond": 0.48}, "included_correction_for_periodic_images_eV": 0.1}, {"charge": "+1", "net_spin_moment_mu_B": 1, "atoms": [{"atom": "O243", "bonds_angstrom": {"Al242": 1.745, "As100": 1.891, "Ga93": 2.095}, "bond_angles_degrees": [93.0, 119.3, 146.6], "iao_charge": -0.81}, {"atom": "As97", "bonds_angstrom": {"As100": 2.458, "Ga89": 2.463, "Ga90": 2.553}, "bond_angles_degrees": [84.0, 91.9, 100.1], "iao_charge": -0.09, "iao_charge_in_the_clean_stack": -0.1}, {"atom": "As100", "bonds_angstrom": {"O243": 1.891, "Ga92": 2.429, "As97": 2.458}, "bond_angles_degrees": [103.7, 116.8, 128.8], "iao_charge": 0.3, "iao_charge_in_the_clean_stack": -0.12}, {"atom": "As104", "bonds_angstrom": {"Al140": 2.388, "Ga89": 2.409, "Ga96": 2.444}, "bond_angles_degrees": [115.8, 120.6, 123.5], "iao_charge": -0.09, "iao_charge_in_the_clean_stack": -0.35}, {"atom": "Ga93", "bonds_angstrom": {"O243": 2.095, "As101": 2.417, "As82": 2.478, "As87": 2.491}, "bond_angles_degrees": [91.7, 106.1, 107.0, 112.6, 119.5, 120.1], "iao_charge": 0.32, "iao_charge_in_the_clean_stack": 0.08}, {"atom": "Al242", "bonds_angstrom": {"O243": 1.745, "O189": 1.808, "O155": 1.81, "O188": 1.825}, "bond_angles_degrees": [105.2, 107.0, 108.4, 108.8, 112.9, 114.5], "iao_charge": 1.33, "iao_charge_in_the_clean_stack": 1.1}], "distances_across_the_defect_angstrom": {"As97–As100": 2.46}, "new_bonds_angstrom": {"Ga93–O243": 2.09, "As100–O243": 1.89, "Al242–O243": 1.75}, "broken_bonds_angstrom": {"Ga93–As100": 2.89, "As100–Al242": 3.14}, "largest_move_of_a_host_atom_angstrom": {"within 5 Å": 0.86, "beyond": 0.18}, "hirshfeld_spins": {"As104": 0.65}, "hyperfine_couplings_MHz": [{"atom": "As104", "isotope": "As-75", "isotropic": 86.4, "principal_values": [-138.3, -134.1, 531.6]}, {"atom": "As100", "isotope": "As-75", "isotropic": 38.2, "principal_values": [24.3, 26.2, 64.2]}, {"atom": "As88", "isotope": "As-75", "isotropic": 24.7, "principal_values": [14.8, 15.2, 44.0]}, {"atom": "As86", "isotope": "As-75", "isotropic": 14.9, "principal_values": [4.7, 5.1, 34.9]}], "localised_orbitals": [{"eV": -0.67, "spin": "up", "filling": 1.0, "share_on_the_near_atoms": 0.61, "largest_shares": {"As100": 0.28, "As82": 0.07, "Ga92": 0.05, "As97": 0.05}}, {"eV": -0.65, "spin": "down", "filling": 1.0, "share_on_the_near_atoms": 0.6, "largest_shares": {"As100": 0.27, "As82": 0.06, "Ga92": 0.05, "As97": 0.05}}, {"eV": 0.2, "spin": "down", "filling": 0.0, "share_on_the_near_atoms": 0.71, "largest_shares": {"As104": 0.56}}], "included_correction_for_periodic_images_eV": 0.04}, {"charge": "0", "net_spin_moment_mu_B": 0, "atoms": [{"atom": "O243", "bonds_angstrom": {"Al242": 1.701, "Ga93": 1.834}, "bond_angles_degrees": [138.7], "iao_charge": -0.89}, {"atom": "As97", "bonds_angstrom": {"Ga89": 2.439, "As100": 2.532, "Ga90": 2.586}, "bond_angles_degrees": [77.0, 97.0, 128.2], "iao_charge": -0.11, "iao_charge_in_the_clean_stack": -0.1}, {"atom": "As100", "bonds_angstrom": {"Ga92": 2.504, "As97": 2.532, "As104": 2.547, "Al206": 2.559}, "bond_angles_degrees": [84.0, 98.6, 101.4, 103.1, 122.3, 131.7], "iao_charge": 0.11, "iao_charge_in_the_clean_stack": -0.12}, {"atom": "Ga93", "bonds_angstrom": {"O243": 1.834, "As101": 2.448, "As82": 2.502, "As87": 2.557}, "bond_angles_degrees": [101.6, 102.7, 106.1, 112.2, 112.8, 121.6], "iao_charge": 0.43, "iao_charge_in_the_clean_stack": 0.08}, {"atom": "Al242", "bonds_angstrom": {"O243": 1.701, "O155": 1.818, "O189": 1.844, "O188": 1.856}, "bond_angles_degrees": [105.5, 105.9, 105.9, 106.0, 113.1, 119.5], "iao_charge": 1.3, "iao_charge_in_the_clean_stack": 1.1}], "distances_across_the_defect_angstrom": {"As97–As100": 2.53}, "new_bonds_angstrom": {"Ga93–O243": 1.83, "As100–As104": 2.55, "As100–Al206": 2.56, "Al242–O243": 1.7}, "broken_bonds_angstrom": {"Ga93–As100": 4.55, "As100–Al242": 3.49}, "largest_move_of_a_host_atom_angstrom": {"within 5 Å": 2.4, "beyond": 0.26}, "included_correction_for_periodic_images_eV": -0.01, "near_atoms_angstrom": {"As100": [-0.94, -1.09, 0.08], "As97": [-1.18, 1.42, -0.14], "O243": [2.12, -0.34, 0.07], "O155": [0.35, -0.1, 2.53], "Al242": [2.0, -0.25, 1.76], "Ga92": [-0.01, -2.51, -1.76], "Al206": [-1.12, -1.47, 2.6], "Al127": [-0.85, 1.36, 2.84], "Ga89": [-2.55, 0.58, -1.97], "Ga93": [3.14, 0.38, -1.28], "Ga90": [0.26, 3.05, -1.55], "As104": [-3.43, -1.1, -0.49], "O193": [-2.29, 0.12, 2.83], "As83": [-1.21, -1.04, -3.32], "As82": [1.77, 1.68, -2.92], "O189": [2.71, -1.83, 2.4], "O238": [-0.1, -3.11, 2.62], "O188": [3.03, 1.09, 2.5], "Al140": [-3.63, -0.7, 1.86], "O133": [-2.85, -2.23, 2.42], "H105": [-1.07, -4.34, 0.78], "As101": [4.69, 1.79, -0.01], "As87": [4.59, -1.09, -2.79]}}, {"charge": "−1", "net_spin_moment_mu_B": 1, "atoms": [{"atom": "O243", "bonds_angstrom": {"Al242": 1.696, "Ga93": 1.82}, "bond_angles_degrees": [145.6], "iao_charge": -0.89}, {"atom": "As97", "bonds_angstrom": {"Ga89": 2.46, "As100": 2.48, "Ga90": 2.569}, "bond_angles_degrees": [80.4, 101.1, 125.7], "iao_charge": -0.11, "iao_charge_in_the_clean_stack": -0.1}, {"atom": "As100", "bonds_angstrom": {"Ga92": 2.44, "As97": 2.48, "Al206": 2.551}, "bond_angles_degrees": [102.1, 123.4, 133.8], "iao_charge": 0.01, "iao_charge_in_the_clean_stack": -0.12}, {"atom": "Ga93", "bonds_angstrom": {"O243": 1.82, "As101": 2.445, "As82": 2.506, "As87": 2.526}, "bond_angles_degrees": [97.4, 102.2, 109.0, 114.4, 114.6, 119.7], "iao_charge": 0.43, "iao_charge_in_the_clean_stack": 0.08}, {"atom": "Al242", "bonds_angstrom": {"O243": 1.696, "O155": 1.82, "O189": 1.849, "O188": 1.865}, "bond_angles_degrees": [102.3, 105.2, 105.5, 105.9, 109.3, 127.0], "iao_charge": 1.27, "iao_charge_in_the_clean_stack": 1.1}], "distances_across_the_defect_angstrom": {"As97–As100": 2.48}, "new_bonds_angstrom": {"Ga93–O243": 1.82, "As100–Al206": 2.55, "Al242–O243": 1.7}, "broken_bonds_angstrom": {"Ga93–As100": 4.24, "As100–Al242": 3.14}, "largest_move_of_a_host_atom_angstrom": {"within 5 Å": 2.03, "beyond": 0.29}, "hirshfeld_spins": {"As100": 0.41, "As104": 0.17, "Ga96": 0.07}, "hyperfine_couplings_MHz": [{"atom": "As104", "isotope": "As-75", "isotropic": 563.8, "principal_values": [512.5, 528.5, 650.3]}, {"atom": "Ga96", "isotope": "Ga-69", "isotropic": 435.4, "principal_values": [415.7, 419.2, 471.4]}, {"atom": "As100", "isotope": "As-75", "isotropic": 122.3, "principal_values": [-48.7, -42.9, 458.6]}, {"atom": "As87", "isotope": "As-75", "isotropic": 57.9, "principal_values": [50.4, 52.2, 71.0]}], "localised_orbitals": [{"eV": 0.6, "spin": "up", "filling": 1.0, "share_on_the_near_atoms": 0.73, "largest_shares": {"As100": 0.3, "As104": 0.21, "Ga96": 0.08, "O243": 0.05}}, {"eV": 1.65, "spin": "down", "filling": 0.0, "share_on_the_near_atoms": 0.59, "largest_shares": {"As100": 0.25, "As104": 0.12, "Ga96": 0.07}}], "included_correction_for_periodic_images_eV": 0.06}, {"charge": "−2", "net_spin_moment_mu_B": 0, "atoms": [{"atom": "O243", "bonds_angstrom": {"Al242": 1.769, "Ga93": 1.983, "Ga92": 2.006}, "bond_angles_degrees": [109.0, 114.6, 130.6], "iao_charge": -0.81}, {"atom": "As97", "bonds_angstrom": {"Ga89": 2.426, "Ga92": 2.455, "Ga90": 2.46}, "bond_angles_degrees": [74.9, 99.2, 100.8], "iao_charge": -0.23, "iao_charge_in_the_clean_stack": -0.1}, {"atom": "As100", "bonds_angstrom": {"Ga92": 2.411, "Al206": 2.486, "As104": 2.488}, "bond_angles_degrees": [94.3, 96.6, 99.8], "iao_charge": -0.2, "iao_charge_in_the_clean_stack": -0.12}, {"atom": "As84", "bonds_angstrom": {"Ga79": 2.421, "Ga76": 2.436, "Ga95": 2.437}, "bond_angles_degrees": [97.9, 103.7, 105.2], "iao_charge": -0.23, "iao_charge_in_the_clean_stack": -0.09}, {"atom": "Ga92", "bonds_angstrom": {"O243": 2.006, "As100": 2.411, "As97": 2.455, "As83": 2.516}, "bond_angles_degrees": [91.8, 99.7, 103.1, 106.5, 120.3, 132.1], "iao_charge": 0.32, "iao_charge_in_the_clean_stack": 0.06}, {"atom": "As99", "bonds_angstrom": {"H105": 1.573, "As98": 2.512, "Ga91": 2.559}, "bond_angles_degrees": [86.2, 95.4, 109.6], "iao_charge": 0.07, "iao_charge_in_the_clean_stack": 0.14}, {"atom": "Ga93", "bonds_angstrom": {"O243": 1.983, "As101": 2.459, "As82": 2.476, "As87": 2.514}, "bond_angles_degrees": [103.8, 106.4, 106.7, 107.6, 112.4, 120.2], "iao_charge": 0.36, "iao_charge_in_the_clean_stack": 0.08}, {"atom": "Al242", "bonds_angstrom": {"O243": 1.769, "O155": 1.795, "O189": 1.834, "O188": 1.852}, "bond_angles_degrees": [104.5, 106.8, 107.5, 107.5, 114.8, 115.0], "iao_charge": 1.33, "iao_charge_in_the_clean_stack": 1.1}], "distances_across_the_defect_angstrom": {"As97–As100": 3.9}, "new_bonds_angstrom": {"Ga92–As97": 2.46, "Ga92–O243": 2.01, "Ga93–O243": 1.98, "As100–As104": 2.49, "As100–Al206": 2.49, "Al242–O243": 1.77}, "broken_bonds_angstrom": {"As84–Ga92": 4.1, "Ga92–As99": 4.28, "Ga93–As100": 5.54, "As97–As100": 3.9, "As100–Al242": 4.15, "Al180–O194": 2.76, "O215–Al223": 2.65}, "largest_move_of_a_host_atom_angstrom": {"within 5 Å": 3.32, "beyond": 0.36}, "localised_orbitals": [{"eV": 0.42, "spin": "both", "filling": 1.0, "share_on_the_near_atoms": 0.51, "largest_shares": {"As100": 0.18, "As98": 0.12, "As99": 0.09, "As104": 0.06}}], "included_correction_for_periodic_images_eV": 0.23}], "higher_forms_with_the_passivant": {"charge +2": {"r²SCAN": [{"eV_higher": 0.25, "net_spin_moment_mu_B": 0, "new_bonds_angstrom": {"As83–As100": 2.45, "Ga93–O243": 1.84, "As97–As102": 2.6, "As100–As104": 2.54, "Al242–O243": 1.71}, "broken_bonds_angstrom": {"As83–Ga92": 3.46, "Ga93–As100": 4.3, "As97–As100": 3.6, "As100–Al242": 3.92, "Al165–O186": 2.65}}, {"eV_higher": 0.46, "net_spin_moment_mu_B": 0, "new_bonds_angstrom": {"As83–As100": 2.42, "Ga89–As100": 2.83, "Ga92–O243": 2.06, "Ga93–O243": 2.04, "As100–As104": 2.53, "Al242–O243": 1.8}, "broken_bonds_angstrom": {"As83–Ga92": 3.86, "Ga93–As100": 4.38, "As100–Al242": 3.95, "Al165–O186": 2.69}}, {"eV_higher": 0.5, "net_spin_moment_mu_B": 0, "new_bonds_angstrom": {"As83–As100": 2.44, "Ga93–O243": 1.86, "As100–As104": 2.56, "Al242–O243": 1.72}, "broken_bonds_angstrom": {"As83–Ga92": 3.65, "Ga93–As100": 4.34, "As100–Al242": 3.94, "Al165–O186": 2.67}}]}, "charge +1": {"HSE06": [{"eV_higher": 0.09, "net_spin_moment_mu_B": 1, "new_bonds_angstrom": {"As83–As100": 2.44, "Ga89–As102": 2.62, "Ga93–O243": 1.83, "As100–As104": 2.48, "Al242–O243": 1.69}, "broken_bonds_angstrom": {"As83–Ga89": 4.35, "Ga92–As100": 2.91, "Ga93–As100": 4.74, "As100–Al242": 4.12, "Al180–O194": 2.7, "O215–Al223": 2.55}}], "r²SCAN": [{"eV_higher": 0.09, "net_spin_moment_mu_B": 1, "new_bonds_angstrom": {"As83–As100": 2.47, "Ga93–O243": 1.85, "Al242–O243": 1.72}, "broken_bonds_angstrom": {"As83–Ga92": 3.47, "Ga93–As100": 4.38, "As100–Al242": 3.82}}, {"eV_higher": 0.33, "net_spin_moment_mu_B": 1, "new_bonds_angstrom": {"As97–As102": 2.65, "As100–O243": 1.77, "Al242–O243": 1.7}, "broken_bonds_angstrom": {"As97–As100": 5.33, "As100–Al242": 3.0}}]}, "charge 0": {"r²SCAN": [{"eV_higher": 0.29, "net_spin_moment_mu_B": 0, "new_bonds_angstrom": {"Ga93–O243": 2.07, "As100–O243": 1.97, "Al242–O243": 1.77}, "broken_bonds_angstrom": {"Ga93–As100": 3.56, "As100–Al242": 2.91}}, {"eV_higher": 0.48, "net_spin_moment_mu_B": 0, "new_bonds_angstrom": {"Ga93–O243": 1.86, "As97–As102": 2.62, "As100–As104": 2.5, "As100–Al206": 2.57, "Al242–O243": 1.72}, "broken_bonds_angstrom": {"Ga92–As99": 3.26, "Ga93–As100": 5.6, "As97–As100": 4.81, "As100–Al242": 4.24, "Al180–O194": 2.8, "O215–Al223": 2.63}}, {"eV_higher": 0.63, "net_spin_moment_mu_B": 0, "new_bonds_angstrom": {"Ga93–O243": 2.1, "As100–O243": 1.9, "Al242–O243": 1.74}, "broken_bonds_angstrom": {"Ga93–As100": 2.9, "As100–Al242": 3.13}}, {"eV_higher": 0.75, "net_spin_moment_mu_B": 0, "new_bonds_angstrom": {"As83–As100": 2.45, "Ga92–O243": 2.0, "Ga93–O243": 1.99, "Al242–O243": 1.79}, "broken_bonds_angstrom": {"As83–Ga92": 3.47, "Ga92–As99": 3.12, "Ga93–As100": 4.5, "As100–Al242": 3.72, "Al180–O194": 2.8, "O215–Al223": 2.66}}, {"eV_higher": 0.89, "net_spin_moment_mu_B": 0, "new_bonds_angstrom": {"As97–As102": 2.67, "As100–O243": 1.81, "Al242–O243": 1.69}, "broken_bonds_angstrom": {"As97–As100": 5.46, "As100–Al242": 2.92, "O172–Al190": 2.8}}, {"eV_higher": 0.93, "net_spin_moment_mu_B": 0, "new_bonds_angstrom": {"As83–As100": 2.45, "Ga93–O243": 1.84, "As100–As104": 2.58, "Al242–O243": 1.7}, "broken_bonds_angstrom": {"As83–Ga92": 4.35, "Ga93–As100": 4.43, "As100–Al242": 3.91, "Al165–O186": 2.34, "Al180–O194": 2.77, "O215–Al223": 2.65}}, {"eV_higher": 1.02, "net_spin_moment_mu_B": 0, "new_bonds_angstrom": {"As97–O243": 1.95, "As100–O243": 1.95, "Al242–O243": 1.91}, "broken_bonds_angstrom": {"As97–As100": 3.65}}, {"eV_higher": 1.11, "net_spin_moment_mu_B": 0, "new_bonds_angstrom": {"As87–As100": 2.48, "Ga93–O243": 2.02, "As97–O243": 2.01, "Al242–O243": 1.79}, "broken_bonds_angstrom": {"As87–Ga93": 3.6, "As97–As100": 4.86, "As100–Al242": 3.44, "O172–Al190": 2.89}}, {"eV_higher": 1.14, "net_spin_moment_mu_B": 0, "new_bonds_angstrom": {"Ga92–O243": 1.99, "Ga93–O243": 1.98, "As100–O243": 1.86}, "broken_bonds_angstrom": {"Ga93–As100": 3.29}}, {"eV_higher": 1.41, "net_spin_moment_mu_B": 0, "new_bonds_angstrom": {"As97–O243": 1.84, "As100–O243": 1.8}, "broken_bonds_angstrom": {"As97–As100": 3.47}}]}, "charge −1": {"r²SCAN": [{"eV_higher": 0.15, "net_spin_moment_mu_B": 1, "new_bonds_angstrom": {"Ga93–O243": 1.84, "As100–As104": 2.57, "As100–Al206": 2.54, "Al242–O243": 1.7}, "broken_bonds_angstrom": {"Ga92–As99": 3.3, "Ga93–As100": 4.73, "As100–Al242": 3.61, "Al180–O194": 2.69, "O215–Al223": 2.65}}, {"eV_higher": 0.31, "net_spin_moment_mu_B": 1, "new_bonds_angstrom": {"As97–O243": 1.83, "Al242–O243": 1.8}, "broken_bonds_angstrom": {"As97–As100": 4.15, "O172–Al190": 2.77}}, {"eV_higher": 0.37, "net_spin_moment_mu_B": 1, "new_bonds_angstrom": {"As100–O243": 1.82, "Al242–O243": 1.7}, "broken_bonds_angstrom": {"As97–As100": 4.8, "As100–Al242": 2.9, "O132–Al174": 2.47, "O172–Al190": 2.85}}, {"eV_higher": 0.81, "net_spin_moment_mu_B": 1, "new_bonds_angstrom": {"Ga93–O243": 2.06, "As97–O243": 1.92, "Al242–O243": 1.87}, "broken_bonds_angstrom": {"As87–Ga93": 3.46, "As97–As100": 4.55, "O172–Al190": 2.75}}]}, "charge −2": {"HSE06": [{"eV_higher": 0.04, "net_spin_moment_mu_B": 0, "new_bonds_angstrom": {"Ga90–O243": 2.0, "As97–As102": 2.6, "Al134–O243": 1.9, "O189–Al226": 2.1, "Al242–O243": 1.77}, "broken_bonds_angstrom": {"As81–Ga90": 3.11, "As97–As100": 5.5, "O132–Al174": 2.77, "O189–Al242": 3.16}}], "r²SCAN": [{"eV_higher": 0.11, "net_spin_moment_mu_B": 0, "new_bonds_angstrom": {"As97–O243": 1.84, "O189–Al226": 2.03, "Al242–O243": 1.71}, "broken_bonds_angstrom": {"As97–As100": 4.75, "O132–Al174": 2.79, "O172–Al190": 2.85, "O189–Al242": 3.13}}, {"eV_higher": 0.35, "net_spin_moment_mu_B": 0, "new_bonds_angstrom": {"Ga93–O243": 1.97, "As97–As102": 2.58, "Al134–O243": 1.82, "Al242–O243": 1.88}, "broken_bonds_angstrom": {"As87–Ga93": 3.51, "As97–As100": 5.65, "O131–Al190": 2.97, "O132–Al174": 2.75, "O148–Al163": 2.61}}, {"eV_higher": 0.97, "net_spin_moment_mu_B": 0, "new_bonds_angstrom": {"Ga93–O243": 1.84, "As100–As104": 2.6, "As100–Al206": 2.54, "Al242–O243": 1.68}, "broken_bonds_angstrom": {"Ga92–As99": 3.63, "Ga93–As100": 4.67, "As100–Al242": 3.67, "Al180–O194": 2.7, "O215–Al223": 2.67}}, {"eV_higher": 1.28, "net_spin_moment_mu_B": 0, "new_bonds_angstrom": {"As97–Al127": 2.69, "As100–O243": 1.82, "Al242–O243": 1.69}, "broken_bonds_angstrom": {"As97–As100": 4.93, "As100–Al242": 2.89, "O132–Al174": 2.57, "O172–Al190": 2.9}}]}}, "run_times": ["r²SCAN relaxation in our DFT code, 11 runs (242 atoms): 134 to 1,274 s each on 16 vCPUs (AMD EPYC, Intel Xeon, Intel Xeon Platinum 8488C).", "search of the defect's forms with the learned potential PET-MAD, 4 runs (242 to 243 atoms): 287 to 821 s each on 16 vCPUs (AMD EPYC, Intel Xeon).", "r²SCAN single point with a search for lower states in our DFT code, 4 runs (242 atoms): 100 to 206 s each on 32 vCPUs (AMD EPYC, Intel Xeon).", "r²SCAN rough single points on the proposed forms in our DFT code, 11 runs (242 to 243 atoms): 31 to 276 s each on 16 vCPUs (AMD EPYC, AMD EPYC 9755, Intel Xeon 6975P-C, Intel Xeon Platinum 8488C).", "relaxations with a learned potential, and not DFT, 13 runs (242 to 243 atoms): 5 to 17 s each on one shared H100.", "HSE06 relaxation in our DFT code (242 atoms): 32 s on one H200.", "HSE06 single point with a search for lower states in our DFT code (242 atoms): 48 s on one H200.", "HSE06 relaxation in our DFT code, 4 runs (242 atoms): 867 to 1,603 s each on 32 vCPUs (AMD EPYC, Intel Xeon).", "HSE06 single point with a search for lower states in our DFT code, 8 runs (242 to 243 atoms): 46 to 59 s each on one H100.", "r²SCAN relaxation in our DFT code, 64 runs (242 to 243 atoms): 13 to 54 s each on one H100.", "r²SCAN single point with a search for lower states in our DFT code, 8 runs (243 atoms): 14 to 19 s each on one H100.", "HSE06 relaxation in our DFT code, 8 runs (243 atoms): 19 to 37 s each on one H100.", "HISS single point with a search for lower states in our DFT code, 7 runs (242 to 243 atoms): 61 to 64 s each on one H100.", "HISS single point with a search for lower states in our DFT code (242 atoms): 74 s on one H200.", "TASK single point with a search for lower states in our DFT code, 7 runs (242 to 243 atoms): 14 to 18 s each on one H100.", "TASK single point with a search for lower states in our DFT code (242 atoms): 99 s on 32 vCPUs (AMD EPYC)."]}